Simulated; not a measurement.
{"material": "amorphous Tm₀.₉Zn₀.₁O₁.₄₅ on Ge", "family": "amorphous insulators on silicon, germanium and other cubic channels", "design": {"channel": "Ge", "host": "Tm", "guest": "Zn", "share": 0.1, "nitrogen": 0}, "what": "one periodic stack of amorphous Tm₀.₉Zn₀.₁O₁.₄₅ and Ge(001), with two interfaces", "formula": "Tm46Zn5Ge88O90", "method": "A stack is periodic, with two abrupt interfaces on Ge(001), and has no native oxide, interlayer, hydrogen or fixed charge. The insulator has just enough extra anions to take the electrons of the faces' cut bonds. The insulator was melted and quenched between the faces by the learned potential PET-MAD, with every mass set to 25 u, under restraints that keep the channel whole, its back bonds free of anions, the anions apart and the film unpolarised. Then r²SCAN relaxed it for up to about eight steps at one k-point, with the channel's inner planes held, and lined up the two sides by the potentials at their atoms. The insulator's edges are medians over 6 cells of the glass alone, which PET-MAD quenched and r²SCAN relaxed. They are from PBE0 with 1/ε∞ of exact exchange, in one snapshot of PET-MAD's zero-point and 300 K vibrations. The channel's edges are HSE06's at r²SCAN's lattice, with the valence edge raised as spin–orbit coupling raises r²SCAN's. The code is our DFT code, but for the channel's lattice and spin–orbit shift and the glass's ε∞, which are VASP's.", "check_against_measurements": {"summary": "This method failed its check, against internal photoemission from one group on 12 channels and photoemission from seven groups on silicon. Between channels, a change in the insulator's conduction edge over the channel's valence edge was 0.68 eV off (root mean square), where 0.5 was allowed and predicting no change gives 0.70. A change of insulator was 0.69 eV off for electrons, against 0.64, and 0.87 for holes, against 0.92. Without silica, both were about twice as far off as predicting no change. Against internal photoemission, the conduction edges of insulators other than silica lay 0.5 eV too low on silicon, on average, and 0.5 eV too high on germanium. Barriers for holes were 0.7 eV too high on average, and Al₂O₃'s and HfO₂'s on silicon 0.9 to 2.3 eV too high. Nine of the alloy channels weren't compared, SiGe among them. The channel's gap, which the barrier for electrons subtracts, is unchecked, as are the density, the permittivity and the bonds.", "properties": {}}, "known_limit": "Where our DFT code holds a lanthanide's 4f shell in the core, it uses pslibrary's PAW files with an added f projector. That projector was set by agreement with VASP, so a repeat in VASP isn't wholly independent.", "caveats": ["The potential feels no long-range field, and it sets where the ions near the interface end up, and so the interface's dipole. Melting eight pairs again in r²SCAN moved their mean barriers by up to 0.7 eV, and the standard errors leave that out.", "A stack has a gap if r²SCAN gives it over 0.3 eV at its one k-point. The others are averaged in, and the mean is unsound if they are the majority.", "The learned potential treated Tm as Lu. DFT has Tm with its 4f shell in the core, so the edges leave out any 4f levels.", "By our own rule, a cell is partly crystallised if its cations' strongest Bragg peak is over half a perfect crystal's. Glassy ones have 0.15 to 0.4 of it, and some lie between.", "The hybrid's gaps of these glasses can miss those of real films by about 2 eV either way. Silica's is 9.9 eV against a measured 8.9 (Afanas'ev and Stesmans, 2000)."], "this_stack": {"electron_barrier_ev": 2.227, "hole_barrier_ev": 2.53, "r2scan_gap_at_one_k_point_ev": 0.941}, "mean_of_all_stacks": {"electron_barrier_ev": 2.531, "hole_barrier_ev": 2.23, "percent_with_a_gap": 90.0}, "partly_crystallised": false, "strongest_bragg_peak_of_the_cations": 0.348, "mean_atom_of_the_channel_faces": {"bonds_to_insulator_anions": 2.062, "bonds_to_insulator_cations": 0.0, "bonds_along_the_face": 0.0, "share_with_under_four_bonds": 0.0}, "largest_force_left_ev_angstrom": 0.107, "quench_ps": 14.1, "structure_from_learned_potential": {"lattice_angstrom": [[11.361, 0.0, 0.0], [0.0, 11.361, 0.0], [0.0, 0.0, 30.699]], "sites_fractional": [["Ge", 0.0385, 0.021, 0.4651], ["Ge", 0.2466, 0.2355, 0.4665], ["Ge", 0.9969, 0.4739, 0.4613], ["Ge", 0.2731, 0.7661, 0.4579], ["Ge", 0.4842, 0.9727, 0.4584], ["Ge", 0.7789, 0.2597, 0.4734], ["Ge", 0.5271, 0.5271, 0.4584], ["Ge", 0.7534, 0.7388, 0.4588], ["Ge", 0.1332, 0.3636, 0.4163], ["Ge", 0.3737, 0.1199, 0.4172], ["Ge", 0.1325, 0.8808, 0.4153], ["Ge", 0.3811, 0.6262, 0.4127], ["Ge", 0.633, 0.365, 0.4219], ["Ge", 0.8817, 0.1238, 0.4218], ["Ge", 0.6296, 0.8706, 0.4144], ["Ge", 0.8896, 0.6209, 0.4162], ["Ge", 0.9993, 0.2478, 0.371], ["Ge", 0.2523, 0.0036, 0.3686], ["Ge", 0.0053, 0.7527, 0.3708], ["Ge", 0.2503, 0.4978, 0.3708], ["Ge", 0.5017, 0.2488, 0.3732], ["Ge", 0.7543, 0.0033, 0.3724], ["Ge", 0.5037, 0.7515, 0.3678], ["Ge", 0.752, 0.4974, 0.3723], ["Ge", 0.125, 0.125, 0.3238], ["Ge", 0.375, 0.375, 0.3238], ["Ge", 0.125, 0.625, 0.3238], ["Ge", 0.375, 0.875, 0.3238], ["Ge", 0.625, 0.125, 0.3238], ["Ge", 0.875, 0.375, 0.3238], ["Ge", 0.625, 0.625, 0.3238], ["Ge", 0.875, 0.875, 0.3238], ["Ge", 0.0, 0.0, 0.2775], ["Ge", 0.25, 0.25, 0.2775], ["Ge", 0.0, 0.5, 0.2775], ["Ge", 0.25, 0.75, 0.2775], ["Ge", 0.5, 0.0, 0.2775], ["Ge", 0.75, 0.25, 0.2775], ["Ge", 0.5, 0.5, 0.2775], ["Ge", 0.75, 0.75, 0.2775], ["Ge", 0.125, 0.375, 0.2313], ["Ge", 0.375, 0.125, 0.2313], ["Ge", 0.125, 0.875, 0.2313], ["Ge", 0.375, 0.625, 0.2313], ["Ge", 0.625, 0.375, 0.2313], ["Ge", 0.875, 0.125, 0.2313], ["Ge", 0.625, 0.875, 0.2313], ["Ge", 0.875, 0.625, 0.2313], ["Ge", 0.0, 0.25, 0.185], ["Ge", 0.25, 0.0, 0.185], ["Ge", 0.0, 0.75, 0.185], ["Ge", 0.25, 0.5, 0.185], ["Ge", 0.5, 0.25, 0.185], ["Ge", 0.75, 0.0, 0.185], ["Ge", 0.5, 0.75, 0.185], ["Ge", 0.75, 0.5, 0.185], ["Ge", 0.125, 0.125, 0.1388], ["Ge", 0.375, 0.375, 0.1388], ["Ge", 0.125, 0.625, 0.1388], ["Ge", 0.375, 0.875, 0.1388], ["Ge", 0.625, 0.125, 0.1388], ["Ge", 0.875, 0.375, 0.1388], ["Ge", 0.625, 0.625, 0.1388], ["Ge", 0.875, 0.875, 0.1388], ["Ge", 0.9978, 0.0005, 0.0887], ["Ge", 0.2459, 0.2588, 0.0951], ["Ge", 0.9938, 0.5054, 0.0929], ["Ge", 0.25, 0.7519, 0.0901], ["Ge", 0.5034, 0.9988, 0.0913], ["Ge", 0.7448, 0.2538, 0.0858], ["Ge", 0.5048, 0.4979, 0.0912], ["Ge", 0.7405, 0.7595, 0.0913], ["Ge", 0.1283, 0.3901, 0.0492], ["Ge", 0.3793, 0.1416, 0.0523], ["Ge", 0.1214, 0.871, 0.041], ["Ge", 0.3931, 0.6358, 0.0461], ["Ge", 0.6194, 0.3848, 0.0359], ["Ge", 0.8761, 0.1302, 0.0374], ["Ge", 0.6424, 0.903, 0.04], ["Ge", 0.862, 0.6244, 0.0482], ["Ge", 0.0353, 0.249, 0.9999], ["Ge", 0.245, 0.0313, 0.0082], ["Ge", 0.9698, 0.7498, 0.9979], ["Ge", 0.2702, 0.5046, 0.0032], ["Ge", 0.4587, 0.2771, 0.9953], ["Ge", 0.8006, 0.9977, 0.9762], ["Ge", 0.5299, 0.7501, 0.9977], ["Ge", 0.7336, 0.5347, 0.9914], ["O", 0.687, 0.9964, 0.9368], ["Tm", 0.3184, 0.5147, 0.6501], ["O", 0.2218, 0.2076, 0.7792], ["Zn", 0.1553, 0.335, 0.7421], ["O", 0.7727, 0.2269, 0.5301], ["O", 0.7882, 0.493, 0.5694], ["Tm", 0.0451, 0.0948, 0.715], ["Tm", 0.8017, 0.1128, 0.8765], ["O", 0.0494, 0.2893, 0.6953], ["O", 0.0759, 0.4864, 0.8801], ["O", 0.6831, 0.1691, 0.6218], ["O", 0.3856, 0.8611, 0.4847], ["O", 0.7845, 0.7629, 0.5138], ["O", 0.8764, 0.1041, 0.6809], ["O", 0.4785, 0.2267, 0.9416], ["O", 0.9738, 0.6715, 0.9481], ["Tm", 0.8708, 0.1222, 0.6118], ["O", 0.9053, 0.9439, 0.8397], ["Tm", 0.3388, 0.3312, 0.8176], ["Tm", 0.5362, 0.614, 0.7936], ["O", 0.4686, 0.2146, 0.8517], ["Tm", 0.0015, 0.5611, 0.8117], ["Tm", 0.6751, 0.3691, 0.6132], ["O", 0.494, 0.0243, 0.5971], ["Tm", 0.2868, 0.8718, 0.9193], ["O", 0.9922, 0.7155, 0.5826], ["O", 0.0449, 0.4794, 0.6048], ["O", 0.7995, 0.4978, 0.9414], ["O", 0.3036, 0.5915, 0.5831], ["O", 0.5558, 0.3072, 0.6683], ["O", 0.9824, 0.1353, 0.7759], ["O", 0.8941, 0.4781, 0.755], ["O", 0.2887, 0.405, 0.7075], ["O", 0.7241, 0.2122, 0.8188], ["O", 0.8489, 0.4875, 0.8473], ["Tm", 0.1236, 0.6064, 0.5601], ["O", 0.188, 0.9558, 0.7966], ["Tm", 0.7978, 0.6301, 0.7333], ["Tm", 0.8857, 0.6033, 0.6225], ["Zn", 0.3602, 0.7522, 0.7015], ["O", 0.56, 0.5033, 0.923], ["Tm", 0.3597, 0.123, 0.8988], ["O", 0.2206, 0.7038, 0.5064], ["Tm", 0.5639, 0.8983, 0.7244], ["O", 0.4896, 0.535, 0.5138], ["Tm", 0.749, 0.3939, 0.7962], ["O", 0.2261, 0.6401, 0.6861], ["O", 0.1057, 0.85, 0.9319], ["Zn", 0.8468, 0.9315, 0.6973], ["Tm", 0.338, 0.8578, 0.8153], ["O", 0.4562, 0.7764, 0.9455], ["O", 0.963, 0.2113, 0.8666], ["O", 0.5299, 0.2825, 0.5711], ["O", 0.6932, 0.0245, 0.7549], ["O", 0.4082, 0.4811, 0.7819], ["Tm", 0.6558, 0.627, 0.5481], ["O", 0.8924, 0.3678, 0.4823], ["O", 0.6973, 0.9347, 0.6745], ["Tm", 0.1201, 0.6562, 0.9053], ["Tm", 0.3377, 0.1, 0.7396], ["O", 0.5635, 0.0546, 0.4949], ["Tm", 0.0905, 0.7644, 0.6997], ["O", 0.753, 0.7699, 0.8783], ["O", 0.7536, 0.9839, 0.5756], ["O", 0.2484, 0.8815, 0.6938], ["Tm", 0.5667, 0.1089, 0.8058], ["O", 0.352, 0.4477, 0.8743], ["Zn", 0.0772, 0.0363, 0.9291], ["Tm", 0.7048, 0.5828, 0.8867], ["Tm", 0.3285, 0.97, 0.641], ["O", 0.3188, 0.3497, 0.6159], ["Tm", 0.2058, 0.3858, 0.9125], ["Tm", 0.9097, 0.3711, 0.9008], ["Tm", 0.6199, 0.8876, 0.6118], ["O", 0.1143, 0.6963, 0.7647], ["O", 0.149, 0.1209, 0.4906], ["O", 0.6165, 0.4668, 0.8389], ["Tm", 0.4952, 0.3977, 0.7256], ["O", 0.4656, 0.2319, 0.7613], ["O", 0.8572, 0.848, 0.9756], ["Tm", 0.3591, 0.7619, 0.5535], ["O", 0.7493, 0.5153, 0.6674], ["Tm", 0.4172, 0.6048, 0.9014], ["Tm", 0.9384, 0.3725, 0.5612], ["Tm", 0.1073, 0.1311, 0.8313], ["Tm", 0.7532, 0.849, 0.8124], ["Tm", 0.2596, 0.5689, 0.7528], ["O", 0.6519, 0.6657, 0.9754], ["O", 0.5379, 0.7017, 0.8573], ["O", 0.6526, 0.6201, 0.4713], ["O", 0.4728, 0.0655, 0.6861], ["Tm", 0.402, 0.4159, 0.5557], ["O", 0.9883, 0.9107, 0.727], ["O", 0.3343, 0.0133, 0.9614], ["O", 0.4612, 0.5633, 0.6894], ["O", 0.0408, 0.3283, 0.9507], ["O", 0.3857, 0.7245, 0.7657], ["O", 0.858, 0.3196, 0.6259], ["Tm", 0.6229, 0.1166, 0.5541], ["O", 0.2672, 0.1226, 0.6041], ["O", 0.3091, 0.319, 0.5073], ["Tm", 0.0313, 0.8467, 0.7977], ["O", 0.9927, 0.9763, 0.6051], ["O", 0.3319, 0.3698, 0.9795], ["Tm", 0.1609, 0.2598, 0.6354], ["O", 0.037, 0.2084, 0.5836], ["O", 0.6557, 0.9832, 0.8471], ["O", 0.5364, 0.7642, 0.5676], ["O", 0.6493, 0.7559, 0.7585], ["O", 0.2324, 0.2446, 0.8699], ["O", 0.005, 0.953, 0.515], ["O", 0.1947, 0.0246, 0.8852], ["O", 0.5521, 0.5197, 0.6003], ["O", 0.1344, 0.1281, 0.9813], ["Tm", 0.9215, 0.8361, 0.9027], ["O", 0.0486, 0.4927, 0.5146], ["Zn", 0.8194, 0.142, 0.772], ["Tm", 0.5874, 0.8719, 0.8976], ["O", 0.6467, 0.5057, 0.7526], ["O", 0.2537, 0.885, 0.5849], ["Tm", 0.8931, 0.8605, 0.5611], ["O", 0.9094, 0.0287, 0.93], ["O", 0.8773, 0.7234, 0.7853], ["O", 0.7444, 0.272, 0.906], ["O", 0.9237, 0.6869, 0.6837], ["O", 0.4959, 0.8028, 0.6648], ["O", 0.1512, 0.4518, 0.7887], ["Tm", 0.4458, 0.1995, 0.626], ["Tm", 0.8781, 0.3664, 0.695], ["O", 0.0207, 0.7259, 0.8539], ["O", 0.2474, 0.5659, 0.9493], ["O", 0.4193, 0.9495, 0.8741], ["Tm", 0.665, 0.1428, 0.6905], ["O", 0.4476, 0.9742, 0.7752], ["O", 0.2815, 0.7315, 0.8719], ["Tm", 0.5976, 0.6298, 0.651], ["Tm", 0.5733, 0.3367, 0.893], ["Tm", 0.1331, 0.0359, 0.5657], ["O", 0.7365, 0.722, 0.6085], ["O", 0.2181, 0.1232, 0.6851], ["O", 0.7536, 0.2728, 0.7317]]}, "structure_after_r2scan": {"lattice_angstrom": [[11.361, 0.0, 0.0], [0.0, 11.361, 0.0], [0.0, 0.0, 30.699]], "sites_fractional": [["Ge", 0.0313, 0.0171, 0.4649], ["Ge", 0.2398, 0.2313, 0.4664], ["Ge", 0.9899, 0.4707, 0.4614], ["Ge", 0.2653, 0.7613, 0.4575], ["Ge", 0.4775, 0.9675, 0.4584], ["Ge", 0.7735, 0.258, 0.4723], ["Ge", 0.5216, 0.524, 0.4583], ["Ge", 0.7462, 0.7337, 0.459], ["Ge", 0.1286, 0.3627, 0.4169], ["Ge", 0.3705, 0.1174, 0.4177], ["Ge", 0.1283, 0.879, 0.4153], ["Ge", 0.3769, 0.6238, 0.413], ["Ge", 0.6279, 0.3637, 0.4223], ["Ge", 0.8777, 0.1223, 0.4216], ["Ge", 0.6256, 0.8682, 0.4152], ["Ge", 0.8856, 0.6201, 0.417], ["Ge", 0.9971, 0.2464, 0.3706], ["Ge", 0.25, 0.0017, 0.3684], ["Ge", 0.0021, 0.7498, 0.3702], ["Ge", 0.2476, 0.4952, 0.3702], ["Ge", 0.4994, 0.2462, 0.3726], ["Ge", 0.7513, 1.0, 0.3718], ["Ge", 0.5012, 0.749, 0.3677], ["Ge", 0.7496, 0.4959, 0.3724], ["Ge", 0.125, 0.125, 0.3238], ["Ge", 0.375, 0.375, 0.3238], ["Ge", 0.125, 0.625, 0.3238], ["Ge", 0.375, 0.875, 0.3238], ["Ge", 0.625, 0.125, 0.3238], ["Ge", 0.875, 0.375, 0.3238], ["Ge", 0.625, 0.625, 0.3238], ["Ge", 0.875, 0.875, 0.3238], ["Ge", 0.0, 0.0, 0.2775], ["Ge", 0.25, 0.25, 0.2775], ["Ge", 0.0, 0.5, 0.2775], ["Ge", 0.25, 0.75, 0.2775], ["Ge", 0.5, 0.0, 0.2775], ["Ge", 0.75, 0.25, 0.2775], ["Ge", 0.5, 0.5, 0.2775], ["Ge", 0.75, 0.75, 0.2775], ["Ge", 0.125, 0.375, 0.2313], ["Ge", 0.375, 0.125, 0.2313], ["Ge", 0.125, 0.875, 0.2313], ["Ge", 0.375, 0.625, 0.2313], ["Ge", 0.625, 0.375, 0.2313], ["Ge", 0.875, 0.125, 0.2313], ["Ge", 0.625, 0.875, 0.2313], ["Ge", 0.875, 0.625, 0.2313], ["Ge", 0.0, 0.25, 0.185], ["Ge", 0.25, 0.0, 0.185], ["Ge", 0.0, 0.75, 0.185], ["Ge", 0.25, 0.5, 0.185], ["Ge", 0.5, 0.25, 0.185], ["Ge", 0.75, 0.0, 0.185], ["Ge", 0.5, 0.75, 0.185], ["Ge", 0.75, 0.5, 0.185], ["Ge", 0.125, 0.125, 0.1388], ["Ge", 0.375, 0.375, 0.1388], ["Ge", 0.125, 0.625, 0.1388], ["Ge", 0.375, 0.875, 0.1388], ["Ge", 0.625, 0.125, 0.1388], ["Ge", 0.875, 0.375, 0.1388], ["Ge", 0.625, 0.625, 0.1388], ["Ge", 0.875, 0.875, 0.1388], ["Ge", 0.9971, 0.0002, 0.0897], ["Ge", 0.2452, 0.2598, 0.0962], ["Ge", 0.9926, 0.5052, 0.0941], ["Ge", 0.249, 0.7515, 0.0915], ["Ge", 0.5036, 0.999, 0.0923], ["Ge", 0.7443, 0.2527, 0.0872], ["Ge", 0.5037, 0.4976, 0.0923], ["Ge", 0.7406, 0.7586, 0.0917], ["Ge", 0.1257, 0.3894, 0.0504], ["Ge", 0.3773, 0.1396, 0.0543], ["Ge", 0.1207, 0.8693, 0.0426], ["Ge", 0.3896, 0.6338, 0.0481], ["Ge", 0.6171, 0.3821, 0.0375], ["Ge", 0.8738, 0.1281, 0.0392], ["Ge", 0.6394, 0.9007, 0.0408], ["Ge", 0.8622, 0.6232, 0.0491], ["Ge", 0.0333, 0.2456, 0.0035], ["Ge", 0.2428, 0.0301, 0.0114], ["Ge", 0.9694, 0.7497, 0.9994], ["Ge", 0.2684, 0.5011, 0.0063], ["Ge", 0.4542, 0.2736, 0.9984], ["Ge", 0.7948, 0.9935, 0.9801], ["Ge", 0.5268, 0.7474, 0.0012], ["Ge", 0.7302, 0.5333, 0.9939], ["O", 0.6825, 0.9891, 0.9403], ["Tm", 0.3134, 0.5136, 0.6511], ["O", 0.2094, 0.2033, 0.7819], ["Zn", 0.1475, 0.3312, 0.7438], ["O", 0.7621, 0.2244, 0.5288], ["O", 0.7755, 0.4906, 0.5715], ["Tm", 0.0341, 0.0925, 0.7184], ["Tm", 0.7917, 0.1085, 0.8797], ["O", 0.0372, 0.2867, 0.6981], ["O", 0.0697, 0.4797, 0.8831], ["O", 0.6718, 0.1667, 0.6236], ["O", 0.3771, 0.8574, 0.484], ["O", 0.7744, 0.7592, 0.5142], ["O", 0.8649, 0.1021, 0.6837], ["O", 0.4713, 0.2222, 0.9451], ["O", 0.9668, 0.6667, 0.951], ["Tm", 0.8605, 0.1199, 0.614], ["O", 0.8964, 0.9403, 0.8432], ["Tm", 0.3298, 0.326, 0.8197], ["Tm", 0.5261, 0.6106, 0.7962], ["O", 0.4602, 0.2105, 0.8551], ["Tm", 0.9927, 0.5574, 0.8135], ["Tm", 0.6626, 0.367, 0.615], ["O", 0.4823, 0.0225, 0.5988], ["Tm", 0.2787, 0.8669, 0.9236], ["O", 0.9809, 0.715, 0.585], ["O", 0.0326, 0.4787, 0.6049], ["O", 0.7964, 0.4957, 0.9445], ["O", 0.2937, 0.5903, 0.5835], ["O", 0.544, 0.3035, 0.6704], ["O", 0.9704, 0.129, 0.7797], ["O", 0.883, 0.4742, 0.7578], ["O", 0.2808, 0.4015, 0.7088], ["O", 0.7148, 0.2074, 0.8218], ["O", 0.8413, 0.4839, 0.8503], ["Tm", 0.1124, 0.6069, 0.5611], ["O", 0.1782, 0.9527, 0.8002], ["Tm", 0.7866, 0.6267, 0.7358], ["Tm", 0.8744, 0.6008, 0.624], ["Zn", 0.3489, 0.7473, 0.7034], ["O", 0.557, 0.5025, 0.9274], ["Tm", 0.3523, 0.1177, 0.9016], ["O", 0.211, 0.7023, 0.5063], ["Tm", 0.5512, 0.8929, 0.7267], ["O", 0.4832, 0.5299, 0.5137], ["Tm", 0.7396, 0.3895, 0.7993], ["O", 0.2144, 0.6355, 0.6874], ["O", 0.0966, 0.8461, 0.938], ["Zn", 0.8347, 0.9292, 0.7001], ["Tm", 0.3281, 0.853, 0.8182], ["O", 0.4503, 0.7712, 0.9499], ["O", 0.9538, 0.2058, 0.8705], ["O", 0.5185, 0.2812, 0.5726], ["O", 0.6831, 0.0154, 0.7585], ["O", 0.3982, 0.4774, 0.7847], ["Tm", 0.6456, 0.6241, 0.5487], ["O", 0.8852, 0.3659, 0.4827], ["O", 0.685, 0.9311, 0.6769], ["Tm", 0.1121, 0.65, 0.9078], ["Tm", 0.3256, 0.094, 0.742], ["O", 0.5488, 0.0453, 0.4978], ["Tm", 0.079, 0.7607, 0.7012], ["O", 0.7447, 0.7684, 0.8813], ["O", 0.7429, 0.9828, 0.5774], ["O", 0.2382, 0.8797, 0.6977], ["Tm", 0.5566, 0.1052, 0.8086], ["O", 0.3505, 0.4383, 0.8791], ["Zn", 0.0703, 0.03, 0.9338], ["Tm", 0.7002, 0.5806, 0.889], ["Tm", 0.3164, 0.9657, 0.6431], ["O", 0.3068, 0.3479, 0.6167], ["Tm", 0.1995, 0.3793, 0.9157], ["Tm", 0.9028, 0.3666, 0.9034], ["Tm", 0.6087, 0.8855, 0.6133], ["O", 0.1033, 0.6918, 0.7667], ["O", 0.1408, 0.1175, 0.4901], ["O", 0.6083, 0.4653, 0.8423], ["Tm", 0.4869, 0.3933, 0.7279], ["O", 0.4526, 0.2289, 0.7648], ["O", 0.8538, 0.8454, 0.9799], ["Tm", 0.3491, 0.7627, 0.5537], ["O", 0.7368, 0.513, 0.6694], ["Tm", 0.4114, 0.5997, 0.9047], ["Tm", 0.9276, 0.3701, 0.5619], ["Tm", 0.0976, 0.1254, 0.8346], ["Tm", 0.7425, 0.8488, 0.8139], ["Tm", 0.2503, 0.5643, 0.7541], ["O", 0.6504, 0.6659, 0.9799], ["O", 0.5308, 0.698, 0.8607], ["O", 0.6471, 0.6147, 0.4717], ["O", 0.4619, 0.0617, 0.6891], ["Tm", 0.3903, 0.4149, 0.5564], ["O", 0.9766, 0.9068, 0.7301], ["O", 0.3317, 0.0099, 0.9651], ["O", 0.4516, 0.5642, 0.6934], ["O", 0.034, 0.323, 0.9542], ["O", 0.3753, 0.7205, 0.7684], ["O", 0.8468, 0.3176, 0.6277], ["Tm", 0.6129, 0.1161, 0.5549], ["O", 0.2538, 0.1195, 0.607], ["O", 0.2972, 0.3136, 0.5086], ["Tm", 0.0207, 0.8433, 0.8], ["O", 0.9833, 0.9749, 0.6052], ["O", 0.3281, 0.366, 0.9834], ["Tm", 0.1492, 0.2584, 0.6374], ["O", 0.0261, 0.2069, 0.5849], ["O", 0.6463, 0.9814, 0.851], ["O", 0.5255, 0.7598, 0.5694], ["O", 0.6391, 0.7515, 0.7612], ["O", 0.2236, 0.2391, 0.8726], ["O", 0.9953, 0.9514, 0.5148], ["O", 0.1859, 0.0188, 0.8894], ["O", 0.5356, 0.5162, 0.6027], ["O", 0.1313, 0.1251, 0.9851], ["Tm", 0.9121, 0.8341, 0.9052], ["O", 0.0375, 0.4933, 0.515], ["Zn", 0.8071, 0.1372, 0.774], ["Tm", 0.5795, 0.8674, 0.9004], ["O", 0.637, 0.5011, 0.7557], ["O", 0.2417, 0.8822, 0.5864], ["Tm", 0.8824, 0.8591, 0.5617], ["O", 0.9026, 0.0272, 0.9346], ["O", 0.8661, 0.7184, 0.7888], ["O", 0.7354, 0.27, 0.9089], ["O", 0.9113, 0.6832, 0.686], ["O", 0.483, 0.8021, 0.6664], ["O", 0.1434, 0.4477, 0.7912], ["Tm", 0.4332, 0.1966, 0.6272], ["Tm", 0.8644, 0.3605, 0.6974], ["O", 0.0128, 0.7235, 0.857], ["O", 0.2418, 0.5612, 0.9528], ["O", 0.4096, 0.9441, 0.8776], ["Tm", 0.6512, 0.138, 0.6919], ["O", 0.4377, 0.9699, 0.7785], ["O", 0.2742, 0.7265, 0.8765], ["Tm", 0.5864, 0.6279, 0.6522], ["Tm", 0.5632, 0.336, 0.8955], ["Tm", 0.1229, 0.0365, 0.566], ["O", 0.7259, 0.7196, 0.6094], ["O", 0.2066, 0.1212, 0.6879], ["O", 0.7387, 0.2677, 0.7346]]}, "definitions": "The barrier for holes is the channel's valence edge less the insulator's, and that for electrons is the insulator's conduction edge less the channel's. By our own rule, the glass's valence edge passes over one filled level for every 20 anions, which in oxides usually puts it 0.2 to 0.7 eV under the highest, and with nitrogen can put it further. Its conduction edge passes over up to as many empty levels that are spread over fewer than ten atoms.", "run_times": ["r²SCAN and HSE06 on the channel's crystal in our DFT code (8 atoms): 44 s on 16 vCPUs (Intel Xeon).", "melt, quench and vibrations of the glass with PET-MAD, 6 runs (98 atoms): 1,172 to 2,228 s each on 4 vCPUs (AMD EPYC, Intel Xeon).", "r²SCAN relaxation of the glass in our DFT code, 6 runs (98 atoms): 175 to 570 s each on 16 vCPUs (AMD EPYC, Intel Xeon).", "levels of the glass in our DFT code, once with HSE06 and twice with dielectric-dependent PBE0, 6 runs (98 atoms): 226 to 388 s each on 16 vCPUs (AMD EPYC, Intel Xeon).", "melt and quench of the insulator on the channel with PET-MAD, 10 runs (229 atoms): 565 to 1,165 s each on 16 vCPUs (AMD EPYC, Intel Xeon).", "r²SCAN relaxation of the stack in our DFT code, 10 runs (229 atoms): 271 to 561 s each on 16 vCPUs (AMD EPYC, Intel Xeon)."]}